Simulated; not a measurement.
{"series": "Responses to fields and strains: HfO2 with 2n B on cation sites and n anion vacancies, in a cell of 32 formula units, stress-free", "what_changes": "the number n", "about": "These values are gathered from the members' own records, and the series may have further members that aren't given here. A pair of members is compared in the methods that have both. The methods disagree on it if two put it in opposite orders, each by more than any stated margin, and it's otherwise too close to tell if one is within that margin. Signs are counted likewise. A percentage is null where the mean size is within the margin. Agreement between methods doesn't show that they're right.", "quantities": [{"quantity": "the polar phase's mean static permittivity", "methods_and_checks": ["DFT, for one domain at 0 K, from structures that the learned potential PET-MAD proposed. Each functional has its own relaxations. Against measurements, the static permittivity of stress-free cells in r²SCAN+rVV10 had errors of −31 to +145% (8 values) in HfO2 and its alloys and −11 to +27% (6 values) in ZrO2 and its alloys."], "members": [{"member": "n = 0 (Hf32O64)", "r²SCAN+rVV10": 20.9, "r²SCAN": 21.6, "PBEsol": 22.3, "LDA": 21.1, "HSE06": 20.8}, {"member": "n = 1 (Hf30B2O63)", "r²SCAN+rVV10": 20.9, "r²SCAN": 21.6, "PBEsol": 21.9, "LDA": 20.6, "HSE06": 20.7}, {"member": "n = 2 (Hf28B4O62)", "r²SCAN+rVV10": 19.9, "r²SCAN": 20.5, "PBEsol": 21.0, "LDA": 19.8}, {"member": "n = 3 (Hf26B6O61)", "note": "No value in r²SCAN+rVV10. It relaxed to a structure nearer to the Pbcn phase."}], "agreement": {"margin": 0.2, "all methods": {"on_each_member's_sign": {"agree": 3, "disagree": 0}, "on_each_pair's_order": {"agree": 2, "disagree": 0, "too_close_to_tell": 1}}, "r²SCAN against r²SCAN+rVV10": {"on_each_member's_sign": {"agree": 3, "disagree": 0}, "on_each_pair's_order": {"agree": 2, "disagree": 0, "too_close_to_tell": 1}, "mean_difference": 0.667, "mean_absolute_difference_as_percent_of_the_mean_size": 3.2, "mean_absolute_difference_in_changes_between_members_as_percent_of_their_mean_size": 10.0}, "PBEsol against r²SCAN+rVV10": {"on_each_member's_sign": {"agree": 3, "disagree": 0}, "on_each_pair's_order": {"agree": 2, "disagree": 0, "too_close_to_tell": 1}, "mean_difference": 1.17, "mean_absolute_difference_as_percent_of_the_mean_size": 5.7, "mean_absolute_difference_in_changes_between_members_as_percent_of_their_mean_size": 40.0}, "LDA against r²SCAN+rVV10": {"on_each_member's_sign": {"agree": 3, "disagree": 0}, "on_each_pair's_order": {"agree": 2, "disagree": 0, "too_close_to_tell": 1}, "mean_difference": -0.0667, "mean_absolute_difference_as_percent_of_the_mean_size": 1.0, "mean_absolute_difference_in_changes_between_members_as_percent_of_their_mean_size": 50.0}, "HSE06 against r²SCAN+rVV10": {"on_each_member's_sign": {"agree": 2, "disagree": 0}, "on_each_pair's_order": {"agree": 0, "disagree": 0, "too_close_to_tell": 1}, "mean_difference": -0.15, "mean_absolute_difference_as_percent_of_the_mean_size": 0.7, "mean_absolute_difference_in_changes_between_members_as_percent_of_their_mean_size": null}}}, {"quantity": "the polar phase's e33, in C/m²", "methods_and_checks": ["DFT, for one domain at 0 K, from structures that the learned potential PET-MAD proposed. Each functional has its own relaxations. Signs are for an axis along the polarisation, as counted from the fluorite structure. This quantity wasn't checked against measurements in HfO2 or ZrO2."], "members": [{"member": "n = 0 (Hf32O64)", "r²SCAN+rVV10": -1.4, "r²SCAN": -1.27, "PBEsol": -1.34, "LDA": -1.47, "HSE06": -1.3}, {"member": "n = 1 (Hf30B2O63)", "r²SCAN+rVV10": -1.29, "r²SCAN": -1.22, "PBEsol": -1.16, "LDA": -1.2, "HSE06": -1.18}, {"member": "n = 2 (Hf28B4O62)", "r²SCAN": -0.9, "PBEsol": -0.86, "LDA": -0.85}, {"member": "n = 3 (Hf26B6O61)", "note": "No value in r²SCAN+rVV10. It relaxed to a structure nearer to the Pbcn phase."}]}, {"quantity": "the polar phase's d33 with its plane clamped, in pm/V", "methods_and_checks": ["DFT, for one domain at 0 K, from structures that the learned potential PET-MAD proposed. Each functional has its own relaxations. Signs are for an axis along the polarisation, as counted from the fluorite structure. This quantity wasn't checked against measurements in HfO2 or ZrO2."], "members": [{"member": "n = 0 (Hf32O64)", "r²SCAN+rVV10": -3.42, "r²SCAN": -3.1, "PBEsol": -3.42, "LDA": -3.64, "HSE06": -3.11}, {"member": "n = 1 (Hf30B2O63)", "r²SCAN+rVV10": -3.44, "r²SCAN": -3.34, "PBEsol": -3.22, "LDA": -3.11, "HSE06": -3.18}, {"member": "n = 2 (Hf28B4O62)", "r²SCAN": -2.61, "PBEsol": -2.58, "LDA": -2.39}, {"member": "n = 3 (Hf26B6O61)", "note": "No value in r²SCAN+rVV10. It relaxed to a structure nearer to the Pbcn phase."}]}, {"quantity": "the tetragonal phase's mean static permittivity", "methods_and_checks": ["DFT, for one domain at 0 K, from structures that the learned potential PET-MAD proposed. Each functional has its own relaxations. Against measurements, the static permittivity of stress-free cells in r²SCAN+rVV10 had errors of −31 to +145% (8 values) in HfO2 and its alloys and −11 to +27% (6 values) in ZrO2 and its alloys."], "members": [{"member": "n = 0 (Hf32O64)", "r²SCAN+rVV10": 79.6, "r²SCAN": 122.1, "PBEsol": 85.4, "LDA": 56.2, "HSE06": 81.3}, {"member": "n = 1 (Hf30B2O63)", "note": "In every method the tetragonal cell has distorted with the cell's own period, and only 23 to 38% of the Hf and Zr that could have eight bonds keep them. That can halve its permittivity.", "r²SCAN+rVV10": 28.1, "r²SCAN": 27.6, "PBEsol": 29.2, "LDA": 28.6, "HSE06": 26.4}, {"member": "n = 2 (Hf28B4O62)", "note": "In every method the tetragonal cell has distorted with the cell's own period, and only 33 to 38% of the Hf and Zr that could have eight bonds keep them. That can halve its permittivity. In r²SCAN+rVV10 the tetragonal cell would deform if it were wholly free, so its permittivity is only that of a held cell. The other methods weren't tested for that. The tetragonal phase's ions don't respond linearly to fields of ±1 MV/cm in r²SCAN+rVV10, so its linear values may hold only for much smaller ones."}, {"member": "n = 3 (Hf26B6O61)", "note": "No value in r²SCAN+rVV10. It distorted past our own limits for counting it as that phase."}]}, {"quantity": "the monoclinic phase's mean static permittivity", "methods_and_checks": ["DFT, for one domain at 0 K, from structures that the learned potential PET-MAD proposed. Each functional has its own relaxations. Against measurements, the static permittivity of stress-free cells in r²SCAN+rVV10 had errors of −31 to +145% (8 values) in HfO2 and its alloys and −11 to +27% (6 values) in ZrO2 and its alloys."], "members": [{"member": "n = 0 (Hf32O64)", "r²SCAN+rVV10": 17.3, "r²SCAN": 17.6, "PBEsol": 18.2, "LDA": 17.5, "HSE06": 17.0}, {"member": "n = 1 (Hf30B2O63)", "r²SCAN+rVV10": 16.2, "r²SCAN": 16.6, "PBEsol": 17.1, "LDA": 16.3, "HSE06": 16.0}, {"member": "n = 2 (Hf28B4O62)", "r²SCAN+rVV10": 15.3, "r²SCAN": 15.7, "PBEsol": 16.2, "LDA": 15.4, "HSE06": 15.2}, {"member": "n = 3 (Hf26B6O61)", "note": "No value in r²SCAN+rVV10. It distorted past our own limits for counting it as that phase."}], "agreement": {"margin": 0.2, "all methods": {"on_each_member's_sign": {"agree": 3, "disagree": 0}, "on_each_pair's_order": {"agree": 3, "disagree": 0}}, "r²SCAN against r²SCAN+rVV10": {"on_each_member's_sign": {"agree": 3, "disagree": 0}, "on_each_pair's_order": {"agree": 3, "disagree": 0}, "mean_difference": 0.367, "mean_absolute_difference_as_percent_of_the_mean_size": 2.3, "mean_absolute_difference_in_changes_between_members_as_percent_of_their_mean_size": 5.0}, "PBEsol against r²SCAN+rVV10": {"on_each_member's_sign": {"agree": 3, "disagree": 0}, "on_each_pair's_order": {"agree": 3, "disagree": 0}, "mean_difference": 0.9, "mean_absolute_difference_as_percent_of_the_mean_size": 5.5, "mean_absolute_difference_in_changes_between_members_as_percent_of_their_mean_size": 0.0}, "LDA against r²SCAN+rVV10": {"on_each_member's_sign": {"agree": 3, "disagree": 0}, "on_each_pair's_order": {"agree": 3, "disagree": 0}, "mean_difference": 0.133, "mean_absolute_difference_as_percent_of_the_mean_size": 0.8, "mean_absolute_difference_in_changes_between_members_as_percent_of_their_mean_size": 5.0}, "HSE06 against r²SCAN+rVV10": {"on_each_member's_sign": {"agree": 3, "disagree": 0}, "on_each_pair's_order": {"agree": 3, "disagree": 0}, "mean_difference": -0.2, "mean_absolute_difference_as_percent_of_the_mean_size": 1.2, "mean_absolute_difference_in_changes_between_members_as_percent_of_their_mean_size": 10.0}}}]}